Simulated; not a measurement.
{"formula": "KMnAuS2", "space_group": "Cmme", "property": "band gap", "method": {"name": "HSE06, without phonons or spin–orbit coupling, but for the values that name the coupling", "program": "dft", "known_error": "In our tests on eight chalcogenides of divalent manganese, HSE06 missed the measured gap by 0.3 eV on average, and was about 1 eV too narrow in the one oxide."}, "notes": ["That is with the moments along c, and is only an estimate, since a magnet's band edges may be other states in the two methods.", "Coordinates of k are in the reciprocal axes of the conventional cell.", "The remaining notes are on the crystal's structure and ground state.", "r²SCAN+rVV10 can choose the wrong magnetic order, or give one to a crystal that really has none."], "caution": "The crystal's structure or ground state is in some doubt; see the notes after the results.", "structure": {"cell": {"a": 5.982, "b": 13.394, "c": 5.694}, "sites": [["K", "4g", 0, 0.25, 0.2742], ["Mn", "4a", 0.25, 0, 0], ["Au", "4d", 0, 0, 0.5], ["S", "8m", 0, 0.116, 0.8032]], "relaxed_in": "r²SCAN+rVV10", "starting_structure": "a calculated one from the Alexandria database"}, "values": {"band_gap_eV": 2.37, "gap_type": "indirect", "valence_top_at": "Γ", "conduction_bottom_at": "zone-boundary point k = (0, 1, 0)", "least_direct_gap_eV": 2.45, "least_direct_gap_at": "zone-boundary point k = (0, 1, 0)", "band_gap_with_spin_orbit_eV": 2.29}, "ground_state": {"method": "r²SCAN+rVV10", "program": "dft", "energy_above_hull_meV_per_atom": 0, "band_gap_eV": 1.65, "band_gap_with_spin_orbit_eV": 1.57, "magnetic_order": "antiferromagnetic"}, "notes_on_the_results": {"notes": ["The gap with spin–orbit coupling is HSE06's, less the 0.08 eV that the coupling takes from the gap in r²SCAN+rVV10 on this structure.", "The remaining notes are on the crystal's structure and ground state.", "The crystal's relaxation moved far from the starting structure.", "The crystal's relaxation began in space group P2/c with 10 atoms in the primitive cell, and ended within 0.03 Å of the higher symmetry of space group Cmme."]}, "run_times": {"this_property": ["HSE06 single point with band energies (10 atoms, 30 k-points, bands at 9 k-points, spin-polarised): 43 s on 16 vCPUs (Intel Xeon)."]}}